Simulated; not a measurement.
{"formula": "CuMg14AlO16", "space_group": "Pmmm", "property": "spin–orbit splittings at the band edges", "method": {"name": "r²SCAN with spin–orbit coupling", "program": "dft", "known_error": "In our tests on 11 semiconductors with no atom heavier than tellurium, r²SCAN's split-off energies were typically 5% under the measured ones (in Carrier and Wei, arXiv:cond-mat/0403409), while its gaps are usually too narrow, and its spin splittings have had only one test against measurement (Sakano et al., arXiv:1205.3005)."}, "notes": ["The bands, and so the gap, were made self-consistent with spin–orbit coupling, with no atom moved.", "The crystal has an inversion, which with time reversal keeps every level twofold, so no band's spins are split.", "But for a few atoms, the crystal's cell is nearly 16 copies of a smaller one. The smaller cell's bands and phonon branches are folded into this one's zone, so a gap may be direct, or a state or mode lie at Γ, only by that folding.", "Coordinates of k are in the reciprocal axes of the conventional cell.", "The remaining notes are on the crystal's structure and ground state.", "r²SCAN binds monovalent Cu in oxides too weakly against divalent Cu and the metal, by about 0.1 eV for each Cu atom in our test against measurement. So it makes Cu₂O unstable against CuO and Cu, though the real one is stable.", "r²SCAN puts Cu's and Ag's filled d levels too high, so such a compound's gap is typically 0.8 to 1.5 eV too narrow, and can close."], "caution": "The crystal's structure or ground state is in some doubt; see the notes after the results.", "structure": {"cell": {"a": 4.176, "b": 8.404, "c": 8.468}, "sites": [["Cu", "1a", 0, 0, 0], ["Mg", "1e", 0, 0.5, 0], ["Mg", "1g", 0, 0.5, 0.5], ["Mg", "2o", 0.5, 0.2472, 0], ["Mg", "2p", 0.5, 0.2499, 0.5], ["Mg", "2s", 0.5, 0, 0.2447], ["Mg", "2t", 0.5, 0.5, 0.248], ["Mg", "4u", 0, 0.2477, 0.2453], ["Al", "1c", 0, 0, 0.5], ["O", "1b", 0.5, 0, 0], ["O", "1d", 0.5, 0, 0.5], ["O", "1f", 0.5, 0.5, 0], ["O", "1h", 0.5, 0.5, 0.5], ["O", "2m", 0, 0.262, 0], ["O", "2n", 0, 0.237, 0.5], ["O", "2q", 0, 0, 0.2844], ["O", "2r", 0, 0.5, 0.2558], ["O", "4v", 0.5, 0.2486, 0.2507]], "relaxed_in": "r²SCAN", "starting_structure": "a calculated one from the Materials Project"}, "values": {"r²SCAN_gap_without_the_coupling_eV": 1.24, "r²SCAN_gap_with_the_coupling_eV": 1.23, "valence_top_at": "zone-boundary point k = (0.5, 0, 0.5)", "conduction_bottom_at": "Γ", "valence_spin_splitting_meV": 0, "valence_spin_splitting_coefficient_α_eV_Å": 0, "conduction_spin_splitting_meV": 0, "conduction_spin_splitting_coefficient_α_eV_Å": 0}, "ground_state": {"method": "r²SCAN", "program": "dft", "energy_above_hull_meV_per_atom": 55, "magnetic_order": "none"}, "notes_on_the_results": {"notes": ["Without the coupling, neither edge is a threefold level that lies clear of the other bands, so no split-off energy is given.", "The remaining notes are on the crystal's structure and ground state.", "Learned potentials relaxed some other structures of this formula and put them higher, and DFT didn't calculate them, so one may still be lower."]}, "run_times": {"this_property": ["r²SCAN+SOC single point with band energies (32 atoms, 32 k-points, with a search for the band edges over many further k-points): 28 s on 16 vCPUs (AMD EPYC)."]}}